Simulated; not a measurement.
{"material": "amorphous SiO₂/largely crystalline HfO₂ with an oxide layer of 75% Sc and 25% Y", "family": "dipole layers between amorphous silica and largely crystalline hafnia", "design": {"dopant": "Y", "codopant": "Sc", "share": 75}, "added_cations_1e14_per_cm2": {"Sc": 5.44, "Y": 1.81}, "method": "Learned potentials made this structure. NEP89 quenched the two films, and PET-MAD relaxed them, and then, with every mass set to 25 u, melted the middle of the stack at 5000 K, held it at 3200 K for 4.5 ps, cooled it to 1400 K in 9 ps and then to 100 K, and relaxed it. r²SCAN at 500 eV (PAW, Γ point, dipole correction) then relaxed it for up to 12 steps, towards 0.12 eV/Å. Atoms tagged 0 stayed where the potentials put them, and those tagged 2 moved as one body. The undoped stacks' and crystalline oxides' values were calculated beforehand in the DFT code, with the same PAW files. A threshold shift is the vacuum step of a blank, which is the same stack with a layer of HfO₂, less this stack's.", "check_against_measurements": "This method missed its check: for six elements, differences between mean shifts were 0.32 V off, where 0.25 was allowed and predicting no change gives 0.44. That supports a large change's direction, and not its size. The other quantities are unchecked. Measured with Sc alone, in other stacks: −0.05 V for a whole film of its oxide, with fixed charge taken out (Adachi et al., ECS Transactions 11(4), 157, 2007). Measured with Y alone, in other stacks: −0.14 V for 0.1 nm of its oxide, and −0.22 V for 0.7 nm (Zheng et al., IEEE Transactions on Electron Devices, 2022).", "limits": "There is no silicon channel, gate metal or fixed charge, and the layer was put at the interface by hand. The potentials have no explicit long-range electrostatics. PET-MAD's energies favour large dipoles more than r²SCAN's do, so it probably exaggerates differences between layers. The slab's free faces can set its gap. The melt's height is fixed by an assumed volume for each oxide, which the added thickness mostly repeats.", "note": "This is one small glass. Its step scatters from glass to glass by 0.6 to 1.2 V, depending on the layer, so only the mean of many is a prediction. A state's shares are as the DFT code divides it among the atoms, and another division would give other shares.", "zero_of_the_shifts": "The blank only adds HfO₂ to HfO₂, which should shift nothing, yet its vacuum step lies 0.26 ± 0.05 V from that of the stack with no layer, for an unknown cause. So the zero of these shifts is unsure by about that much, and those from the blank were mostly more negative than the measured ones. This layer's mean shift is negative from the blank and positive from the stack with no layer, so the calculation doesn't show which way it moves a threshold.", "threshold_shift_of_all_cells_V": {"mean": -0.136, "standard_error": 0.066, "cells": 128, "mean_from_the_stack_with_no_layer": 0.129}, "r2SCAN": {"vacuum_step_hafnia_less_silica_eV": -2.133, "slab_gap_eV": 3.527, "highest_filled_state_shares": {"Si": 0.02, "O": 0.94, "Hf": 0.02, "Sc": 0.01, "Y": 0.0}, "lowest_empty_state_shares": {"Si": 0.0, "O": 0.39, "Hf": 0.59, "Sc": 0.01, "Y": 0.0}, "threshold_shift_V": 0.737, "largest_force_left_eV_per_angstrom": 0.076, "dopants": {"Sc": {"effective_coordination_number": 4.71, "oxygen_bond_angstrom": 2.068, "share_of_its_oxygens_on_Si": 0.72, "share_of_its_oxygens_on_Hf": 0.48}, "Y": {"effective_coordination_number": 6.15, "oxygen_bond_angstrom": 2.34, "share_of_its_oxygens_on_Si": 0.5, "share_of_its_oxygens_on_Hf": 0.67}}, "Si_O_Si_bridges": 36, "oxygens_on_one_Si": 24, "O_O_bonds": 0}, "structure_from_the_learned_potentials": {"cell_angstrom": [10.5, 10.5, 29.0], "elements": "Si O O Si O O O O O O O O O O Si O O O O Si O Si O Si O O O Si O O Si O Si Si O O O O O Si O O Si Si Si Si Si O O O O O O Si Si O O O Si Si Si Si O O O O O O Si Si O O O O Hf O O Hf Hf O O Hf O O O O O Hf Hf O O Hf Hf O O Hf O O O O O Hf O O O Hf Hf Hf O O Hf O O O Hf O O O O O O O O Hf O Hf Hf Hf Hf O O O O O O O O Hf Hf Hf Hf O O O Sc O O O O O Y O Sc Sc O Sc O Sc O Y Sc O O O", "tags": "10011111001101001000000010101101100110010001010000011001001111001111100122122122222111111222112121112121222112121222112211221121211122121222111111111111111111111111", "positions_angstrom": [[5.897, 5.382, 9.969], [6.033, 1.217, 6.436], [3.886, 8.082, 8.752], [4.742, 5.017, 12.733], [4.14, 3.039, 16.549], [8.928, 5.445, 14.655], [10.388, 0.383, 9.731], [6.773, 4.036, 9.997], [4.447, 2.524, 8.163], [1.002, 2.716, 5.4], [3.882, 3.74, 13.272], [7.668, 2.109, 11.368], [8.086, 0.843, 8.122], [1.496, 7.987, 9.894], [3.244, 1.565, 8.693], [6.092, 9.52, 7.969], [10.038, 2.053, 12.376], [9.304, 9.105, 8.171], [6.905, 5.936, 6.165], [1.547, 9.244, 6.003], [5.449, 5.414, 8.415], [9.769, 4.477, 8.632], [0.288, 3.91, 7.532], [2.596, 6.413, 6.126], [5.687, 0.675, 12.199], [10.462, 9.365, 5.724], [8.39, 9.582, 10.442], [6.982, 0.121, 7.139], [4.952, 6.327, 15.758], [4.759, 5.088, 11.122], [2.14, 1.703, 6.014], [8.775, 4.628, 11.599], [3.749, 6.795, 14.725], [4.805, 9.402, 8.94], [7.857, 9.764, 6.07], [9.121, 3.202, 9.42], [6.133, 5.078, 13.567], [8.753, 5.523, 7.942], [1.642, 5.239, 5.528], [2.855, 2.645, 13.893], [5.622, 3.816, 6.264], [9.032, 7.354, 6.108], [8.516, 5.862, 6.378], [7.04, 1.403, 12.659], [4.952, 2.414, 6.612], [9.874, 0.674, 13.147], [9.152, 8.893, 6.536], [4.192, 6.049, 6.107], [2.104, 0.169, 5.462], [2.278, 7.878, 5.421], [9.487, 4.816, 5.517], [2.664, 1.908, 10.126], [0.091, 0.582, 14.605], [5.515, 5.344, 6.78], [2.284, 7.912, 8.504], [5.413, 9.334, 10.444], [2.138, 6.531, 7.681], [2.01, 1.713, 7.65], [8.963, 10.393, 9.128], [9.003, 7.097, 14.655], [10.027, 5.638, 11.276], [8.097, 3.479, 10.666], [3.814, 0.082, 8.53], [1.738, 9.137, 7.607], [0.112, 5.224, 9.817], [9.508, 7.176, 11.17], [6.7, 6.694, 10.409], [2.103, 1.747, 12.798], [5.082, 9.686, 12.005], [0.465, 4.179, 5.942], [3.65, 2.209, 5.665], [6.147, 8.758, 12.868], [7.005, 10.205, 23.534], [1.757, 3.194, 23.551], [6.78, 8.542, 19.458], [1.758, 10.199, 23.539], [4.201, 6.691, 23.6], [0.616, 4.869, 19.18], [5.63, 3.194, 22.06], [9.445, 3.198, 23.597], [7.005, 3.202, 23.527], [0.385, 10.2, 22.067], [9.446, 6.702, 23.591], [8.263, 9.974, 19.205], [3.96, 6.389, 13.204], [5.621, 10.246, 15.481], [5.807, 1.335, 17.807], [4.856, 6.593, 17.906], [7.48, 5.298, 19.378], [1.757, 6.702, 23.55], [4.201, 3.189, 23.595], [0.387, 3.201, 22.076], [6.994, 1.188, 19.39], [6.78, 3.504, 16.151], [9.77, 4.949, 21.782], [1.596, 7.64, 16.516], [1.794, 8.447, 21.588], [0.086, 7.282, 15.034], [3.615, 1.438, 14.719], [0.391, 10.109, 12.318], [7.042, 8.449, 21.582], [9.979, 8.493, 19.443], [9.768, 8.45, 21.776], [1.791, 9.767, 16.247], [1.796, 4.952, 21.594], [8.3, 8.45, 23.164], [3.049, 1.442, 23.173], [4.314, 2.804, 18.454], [5.769, 10.29, 19.972], [7.043, 4.957, 21.578], [1.338, 1.479, 19.296], [4.2, 10.192, 23.598], [3.187, 7.8, 17.72], [9.446, 10.2, 23.59], [8.296, 1.449, 23.162], [7.04, 1.45, 21.576], [8.592, 8.066, 13.434], [1.102, 5.669, 17.389], [9.769, 1.453, 21.778], [4.514, 1.443, 21.776], [2.105, 3.316, 18.41], [0.065, 1.313, 17.78], [4.519, 4.946, 21.785], [3.049, 8.441, 23.173], [3.977, 4.899, 18.292], [7.194, 9.296, 14.725], [8.297, 4.949, 23.165], [10.324, 10.41, 16.494], [5.631, 10.195, 22.065], [10.478, 8.53, 17.542], [8.226, 0.271, 13.212], [0.429, 6.763, 19.929], [1.793, 1.454, 21.588], [4.517, 8.443, 21.782], [0.326, 3.051, 20.057], [7.007, 6.701, 23.544], [0.498, 10.163, 19.946], [0.388, 6.7, 22.073], [5.636, 6.696, 22.07], [3.052, 4.943, 23.178], [6.89, 5.224, 15.42], [6.699, 5.682, 17.613], [5.757, 6.712, 19.854], [5.703, 8.542, 17.818], [5.653, 1.939, 15.56], [0.592, 5.473, 12.487], [2.411, 5.99, 15.3], [6.72, 2.243, 13.941], [3.557, 9.549, 12.368], [3.239, 1.014, 18.646], [4.092, 9.912, 17.114], [1.774, 3.511, 14.849], [1.012, 1.537, 11.075], [0.583, 5.167, 14.336], [8.32, 7.212, 19.424], [7.58, 8.022, 11.461], [6.07, 3.139, 19.728], [0.024, 8.873, 10.704], [7.676, 7.423, 15.597], [2.32, 10.242, 13.917], [2.557, 4.308, 16.671], [8.454, 10.087, 15.984], [3.239, 8.292, 15.024], [9.185, 4.629, 18.815]]}, "structure_after_r2SCAN": {"cell_angstrom": [10.5, 10.5, 29.0], "elements": "Si O O Si O O O O O O O O O O Si O O O O Si O Si O Si O O O Si O O Si O Si Si O O O O O Si O O Si Si Si Si Si O O O O O O Si Si O O O Si Si Si Si O O O O O O Si Si O O O O Hf O O Hf Hf O O Hf O O O O O Hf Hf O O Hf Hf O O Hf O O O O O Hf O O O Hf Hf Hf O O Hf O O O Hf O O O O O O O O Hf O Hf Hf Hf Hf O O O O O O O O Hf Hf Hf Hf O O O Sc O O O O O Y O Sc Sc O Sc O Sc O Y Sc O O O", "tags": "10011111001101001000000010101101100110010001010000011001001111001111100122122122222111111222112121112121222112121222112211221121211122121222111111111111111111111111", "positions_angstrom": [[5.863, 5.44, 9.97], [6.033, 1.217, 6.436], [3.886, 8.082, 8.752], [4.613, 5.162, 12.706], [3.971, 3.411, 16.444], [8.764, 5.688, 14.611], [10.418, 0.385, 9.675], [6.82, 4.159, 9.973], [4.447, 2.524, 8.163], [1.002, 2.716, 5.4], [3.752, 3.913, 13.318], [7.498, 2.171, 11.286], [8.086, 0.843, 8.122], [1.484, 7.992, 9.894], [3.244, 1.565, 8.693], [6.092, 9.52, 7.969], [9.869, 2.123, 12.165], [9.304, 9.105, 8.171], [6.905, 5.936, 6.165], [1.547, 9.244, 6.003], [5.449, 5.414, 8.415], [9.769, 4.477, 8.632], [0.288, 3.91, 7.532], [2.596, 6.413, 6.126], [5.514, 0.789, 12.183], [10.462, 9.365, 5.724], [8.38, 9.671, 10.438], [6.982, 0.121, 7.139], [4.763, 6.602, 15.665], [4.708, 5.106, 11.101], [2.14, 1.703, 6.014], [8.759, 4.666, 11.614], [3.568, 7.026, 14.604], [4.805, 9.402, 8.94], [7.857, 9.764, 6.07], [9.141, 3.204, 9.446], [5.99, 5.273, 13.552], [8.753, 5.523, 7.942], [1.642, 5.239, 5.528], [2.662, 2.848, 13.886], [5.622, 3.816, 6.264], [9.032, 7.354, 6.108], [8.516, 5.862, 6.378], [6.868, 1.536, 12.598], [4.952, 2.414, 6.612], [9.708, 0.795, 13.016], [9.152, 8.893, 6.536], [4.192, 6.049, 6.107], [2.104, 0.169, 5.462], [2.278, 7.878, 5.421], [9.487, 4.816, 5.517], [2.662, 1.911, 10.125], [-0.094, 0.837, 14.483], [5.515, 5.344, 6.78], [2.284, 7.912, 8.504], [5.389, 9.387, 10.458], [2.138, 6.531, 7.681], [2.01, 1.713, 7.65], [8.975, 10.41, 9.106], [8.835, 7.338, 14.592], [9.954, 5.723, 11.245], [8.089, 3.522, 10.666], [3.814, 0.082, 8.53], [1.738, 9.137, 7.607], [0.08, 5.26, 9.818], [9.395, 7.244, 11.124], [6.586, 6.791, 10.428], [1.937, 1.977, 12.752], [4.938, 9.788, 11.981], [0.465, 4.179, 5.942], [3.65, 2.209, 5.665], [5.972, 8.881, 12.889], [6.729, 10.582, 23.422], [1.482, 3.571, 23.44], [6.521, 8.922, 19.342], [1.482, 10.575, 23.428], [3.925, 7.068, 23.489], [0.404, 5.24, 19.086], [5.354, 3.571, 21.948], [9.169, 3.575, 23.486], [6.729, 3.578, 23.416], [0.109, 10.576, 21.956], [9.171, 7.078, 23.48], [8.008, 10.35, 19.105], [3.806, 6.547, 13.105], [5.465, 10.542, 15.414], [5.562, 1.673, 17.705], [4.631, 6.929, 17.796], [7.266, 5.693, 19.296], [1.481, 7.078, 23.438], [3.925, 3.566, 23.484], [0.111, 3.577, 21.965], [6.743, 1.544, 19.286], [6.67, 3.749, 16.074], [9.494, 5.326, 21.67], [1.405, 7.94, 16.399], [1.518, 8.823, 21.476], [-0.083, 7.534, 14.946], [3.384, 1.641, 14.749], [0.268, 10.202, 12.296], [6.766, 8.825, 21.471], [9.734, 8.864, 19.314], [9.492, 8.827, 21.664], [1.609, 10.043, 16.117], [1.521, 5.328, 21.483], [8.024, 8.826, 23.053], [2.773, 1.818, 23.061], [4.083, 3.139, 18.35], [5.506, 10.653, 19.867], [6.767, 5.333, 21.467], [1.105, 1.837, 19.18], [3.924, 10.568, 23.486], [2.974, 8.116, 17.618], [9.17, 10.576, 23.479], [8.02, 1.826, 23.05], [6.764, 1.826, 21.464], [8.445, 8.281, 13.358], [0.886, 5.977, 17.281], [9.493, 1.829, 21.666], [4.238, 1.819, 21.665], [1.911, 3.655, 18.344], [-0.106, 1.662, 17.632], [4.243, 5.322, 21.674], [2.773, 8.818, 23.062], [3.752, 5.242, 18.202], [7.012, 9.536, 14.692], [8.021, 5.326, 23.053], [10.154, 10.733, 16.373], [5.355, 10.572, 21.954], [10.302, 8.861, 17.444], [8.058, 0.418, 13.158], [0.168, 7.132, 19.824], [1.517, 1.831, 21.476], [4.241, 8.82, 21.671], [0.082, 3.416, 19.941], [6.731, 7.077, 23.432], [0.225, 10.542, 19.844], [0.112, 7.076, 21.962], [5.36, 7.072, 21.959], [2.776, 5.319, 23.066], [6.73, 5.485, 15.388], [6.47, 5.966, 17.536], [5.51, 7.088, 19.747], [5.489, 8.87, 17.688], [5.48, 2.228, 15.474], [0.523, 5.644, 12.465], [2.227, 6.248, 15.207], [6.559, 2.424, 13.852], [3.393, 9.7, 12.27], [2.991, 1.343, 18.519], [3.857, 10.265, 16.989], [1.577, 3.738, 14.811], [0.926, 1.67, 10.954], [0.396, 5.396, 14.31], [8.071, 7.599, 19.319], [7.454, 8.16, 11.432], [5.775, 3.462, 19.658], [0.007, 8.893, 10.69], [7.534, 7.68, 15.558], [2.151, 10.443, 13.807], [2.36, 4.619, 16.584], [8.292, 10.349, 15.92], [3.046, 8.525, 14.884], [8.968, 5.031, 18.73]]}, "run_times": ["melt and quench of 2 cells with the learned potential PET-MAD, 64 runs (164 atoms): 3,015 to 5,520 s each on 4 vCPUs (AMD EPYC, Intel Xeon).", "r²SCAN relaxation, 128 runs (164 atoms): 101 to 997 s each on 16 vCPUs (AMD EPYC, Intel Xeon).", "HSE06 single point, 4 runs (164 atoms): 421 to 898 s each on 16 vCPUs (AMD EPYC, Intel Xeon)."]}